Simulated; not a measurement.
{"formula": "Ca2Lu2Sn2O", "space_group": "I4/mmm", "property": "optical response and colour of a metal", "method": {"name": "r²SCAN", "program": "dft", "known_error": "In our tests on 21 metals, its reflectance near 633 nm missed the measured one by 4 percentage points in the median, but by 19 to 28 in copper, TiN and AuAl₂, and in an earlier test by 38 in VN."}, "notes": ["The spectrum is that of independent particles, without local fields or spin–orbit coupling. The free electrons' damping isn't calculated, but taken as 0.1 eV. The transitions between bands are smeared by 0.1 eV, and their lifetimes, which would smooth peaks and dips, are left out.", "A reflectance is a flat surface's at normal incidence, and the colour is that of its mirror reflection in daylight. They and ε are means over polarisations. The film is free-standing and has that mean ε, and the sunlight is AM1.5G. The sphere is far smaller than the wavelength, and a value for a range is a mean over photon energy. The dip is the lowest clear local minimum from 390 to 750 nm, and its place is only rough."], "caution": "Some of these results are doubtful; see the notes after them.", "structure": {"cell": {"a": 4.595, "c": 16.516}, "sites": [["Ca", "4e", 0, 0, 0.1709], ["Lu", "4c", 0, 0.5, 0], ["Sn", "4e", 0, 0, 0.3694], ["O", "2a", 0, 0, 0]], "relaxed_in": "r²SCAN", "starting_structure": "a guess, made by putting other elements into another crystal's structure, and relaxing or resizing it with learned potentials"}, "values": {"unscreened_plasma_energy_of_free_electrons_eV": null, "polarisation_of_plasmon_and_onset": "none, as they are those of the mean ε", "lowest_plasmon_eV": null, "interband_onset_eV": null, "reflectance_percent": {"450 nm": 44, "550 nm": 41, "633 nm": 36, "650 nm": 36}, "permittivity_at_633_nm": {"ε1": 9.4, "ε2": 10}, "dip_in_reflectance": {"wavelength_nm": 660, "reflectance_percent": 36}, "interband_ε2": {"0.5 eV": 16, "0.75 eV": 12, "1 eV": 11, "1.25 eV": 11, "1.5 eV": 12, "2 eV": 10, "3 eV": 9.9, "5 eV": 6.4}, "colour_CIELAB": {"L*": 70, "a*": -6, "b*": -4, "C*": 7}, "sunlight_absorbed_by_an_opaque_piece_percent": 59, "daylight_through_a_10_nm_film_percent": 32, "width_of_hyperbolic_range_eV": 0.0, "absorption_of_a_small_sphere_in_water_um2_per_um3": {"400 to 700 nm": 15, "700 to 1350 nm": 5.3}, "mean_interband_ε2_from_800_to_2500_nm": 12}, "ground_state": {"method": "r²SCAN", "program": "dft", "energy_above_hull_meV_per_atom": 0, "magnetic_order": "none"}, "notes_on_the_results": {"notes": ["In this method it is a semimetal, whose few free carriers depend on how the Fermi level is smeared. Their plasma energy comes out about 1.2 eV (1.4 across c and 0.9 along c), which is too rough to count as a value, and the plasmon gets none either.", "Up to 8 eV, the mean ε₂ of the transitions between bands has local peaks of 17 at 2.5 eV and 8.8 at 5.2 eV. It is already over 1 at 0.3 eV, the lowest energy that is looked at, so no onset is given.", "At 633 nm, by axis, ε is 7.6 + 8.2i across c and 13 + 14i along c. Depending on the polarisation, it reflects 33% across c and 43% along c, a contrast of 10 points.", "Between 0.5 and 5 eV, a small sphere of it in water absorbs with its most prominent peak at 4.64 eV, where its cross-section for each volume is 57 μm² per μm³ and ε is −0.39 + 6.4i for the polarisation that absorbs most. The sphere's plasmon needs ε₁ near −3.5 and a small ε₂.", "From 3.47 eV to 4.22 eV, ε₁ is negative for one polarisation and positive for another, and that is the widest of several such stretches. But to count as hyperbolic it has to be larger in size than ε₂ in both, and no such range is 0.05 eV wide. Within that stretch it comes nearest at 4.00 eV, where ε is 2.4 + 8.0i across c and −1.6 + 6.6i along c.", "The remaining notes are on the crystal's structure and ground state.", "The ground state's bands, in r²SCAN, touch or overlap only slightly, and that functional can close a real gap."]}, "run_times": {"this_property": ["r²SCAN single point with independent-particle optics (7 atoms, 400 k-points, 200-point k-mesh for the optics, 122 bands, k·p interpolation between the k-points): 79 s on 4 vCPUs (Intel Xeon)."]}}